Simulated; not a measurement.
{"formula": "TaV2WMo5", "space_group": "Cmc2_1", "property": "orbital make-up of the electronic states", "method": {"name": "r²SCAN, with Löwdin's projections of the states", "program": "our DFT code", "known_error": "In our tests on 61 crystals, our DFT code and VASP agreed within 0.05 eV on a centre and 1 point on a share nine times in ten, but another choice of orbitals often changes a share by 10 to 60% of itself, and typically moves a centre by 0.1 eV, or by 0.3 for an early metal's d and 0.7 for a metal's p."}, "notes": ["Our DFT code projects the states on free atoms' orbitals, made orthogonal by Löwdin's method, and our own script averages over energy, so counts and shares are approximate.", "A shell's centre is the mean energy of the middle 80% of its filled states, over all its element's atoms, and its marks are the means around their 10% and 90% points. Its count includes its share of the bonds, so a formally empty shell has one too.", "Energies are from the Fermi level, and states are counted down to −17 eV. A shell may have gaps between its marks, so its centre is a mean and needn't be a level. Weight in a distant band can pull a mark far out, and the centre too.", "Densities of states are of both spins, and are converged to about 5%, except beside narrow peaks and in dips. Those at the Fermi level are averaged over about 0.1 eV, so beside a steep edge they take in its tail.", "The rest of the states lies in shells that aren't named, such as most elements' outer s, or in no orbital, as between the atoms. Most metals' empty p shells aren't projected on, so their neighbours' counts and shares take in part of that weight.", "These states are calculated without spin–orbit coupling, which would split Ta 5d and W 5d."], "values": {"filled_shells": {"Ta 5d": {"electrons_per_atom": 4.0, "centre_eV": -2.18, "lower_mark_eV": -4.3, "upper_mark_eV": -0.6}, "V 3d": {"electrons_per_atom": 3.9, "centre_eV": -1.61, "lower_mark_eV": -3.6, "upper_mark_eV": -0.4}, "W 5d": {"electrons_per_atom": 4.9, "centre_eV": -2.55, "lower_mark_eV": -4.4, "upper_mark_eV": -0.8}, "Mo 4d": {"electrons_per_atom": 5.2, "centre_eV": -2.55, "lower_mark_eV": -4.4, "upper_mark_eV": -0.8}}, "states_at_the_fermi_level_per_eV_per_atom": 0.5, "mean_states_per_eV_per_atom_in_ranges_from_the_fermi_level": {"−1.5 to 0 eV": 1.12, "−0.3 to 0 eV": 0.57, "0 to 0.3 eV": 0.48, "0 to 1.5 eV": 0.65}, "shares_at_the_fermi_level_percent": {"Mo 4d": 39, "V 3d": 27, "Ta 5d": 8, "W 5d": 6, "the rest": 20}, "states_at_the_fermi_level_per_eV_per_atom_of_its_element": {"Ta 5d": 0.36, "V 3d": 0.6, "W 5d": 0.29, "Mo 4d": 0.35}}, "structure": {"cell": {"a": 3.13, "b": 13.29, "c": 13.272}, "sites": [["Ta", "4a", 0, 0.0817, 0], ["V", "4a", 0, 0.4141, 0.0012], ["V", "4a", 0, 0.4169, 0.3321], ["W", "4a", 0, 0.2473, 0.5006], ["Mo", "4a", 0, 0.0818, 0.3356], ["Mo", "4a", 0, 0.0836, 0.6682], ["Mo", "4a", 0, 0.2496, 0.835], ["Mo", "4a", 0, 0.251, 0.1683], ["Mo", "4a", 0, 0.4181, 0.6703]], "relaxed_in": "r²SCAN", "starting_structure": "a calculated one from the Alexandria database"}, "ground_state": {"method": "r²SCAN", "program": "our DFT code", "energy_above_hull_meV_per_atom": 49, "magnetic_order": "none"}, "notes_on_the_results": {"notes": ["Within 1.5 eV of the Fermi level the density of states, per eV and atom and averaged over about 0.1 eV, is highest (1.43) at −1.15 eV. Within 1.5 eV of the Fermi level it is lowest (0.47) at +0.05 eV."]}, "run_times": {"this_property": ["Our DFT code, r²SCAN single point with density of states (18 atoms, 432 k-points, 2,420-point k-mesh for the density of states): 6.7 min on 16 vCPUs (Intel Xeon)."]}}